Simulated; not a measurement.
{"series": "H replaced by X (1.6 per nm², or 1/4 for each (1×1) cell of the unreconstructed face), on Ge(100)-(2×1), with one H on each dimer atom", "what_changes": "the halogen X", "about": "These values are gathered from the members' own records, and the series may have further members that aren't given here. A pair of members is compared in the methods that have both. The methods disagree on it if two put it in opposite orders, each by more than any stated margin, and it's otherwise too close to tell if one is within that margin. Signs are counted likewise. A percentage is null where the mean size is within the margin. Agreement between methods doesn't show that they're right.", "quantities": [{"quantity": "the mean energy of H(surface) + HX(g) → X(surface) + H₂(g), in eV", "methods_and_checks": ["r²SCAN+rVV10, on the lowest structures that a search on learned potentials and DFT's relaxations found. A mean or a change counts from the starting surface. RPBE, rev-vdW-DF2 and HSE06 are single points on the r²SCAN+rVV10 structures and lattice, and of those only rev-vdW-DF2 has dispersion. The cell keeps the untreated lattice, so a modified layer can be strained. Energies have no zero-point, thermal or spin–orbit terms, and none is a barrier. Against measurements, r²SCAN+rVV10 overbound atoms on metals by a mean 12% of their bonds (28% for halogens), where RPBE erred by 5%, and its shifts of levels were off by 38%. Both missed our marks. No binding energy was checked on a semiconductor."], "members": [{"member": "F", "note": "The added atoms lie on the surface, and break none of its back bonds.", "r²SCAN+rVV10": -0.39, "RPBE": -0.29, "rev-vdW-DF2": -0.39, "HSE06": -0.2}, {"member": "Cl", "note": "The added atoms lie on the surface, and break none of its back bonds.", "r²SCAN+rVV10": -0.7, "RPBE": -0.57, "rev-vdW-DF2": -0.74, "HSE06": -0.52}, {"member": "Br", "note": "The added atoms lie on the surface, and break none of its back bonds.", "r²SCAN+rVV10": -0.89, "RPBE": -0.72, "rev-vdW-DF2": -0.92, "HSE06": -0.69}, {"member": "I", "note": "The added atoms lie on the surface, and break none of its back bonds.", "r²SCAN+rVV10": -1.02, "RPBE": -0.8, "rev-vdW-DF2": -1.05, "HSE06": -0.8}], "agreement": {"margin": 0.03, "all methods": {"on_each_member's_sign": {"agree": 4, "disagree": 0}, "on_each_pair's_order": {"agree": 6, "disagree": 0}}, "RPBE against r²SCAN+rVV10": {"on_each_member's_sign": {"agree": 4, "disagree": 0}, "on_each_pair's_order": {"agree": 6, "disagree": 0}, "mean_difference": 0.155, "mean_absolute_difference_as_percent_of_the_mean_size": 20.7, "mean_absolute_difference_in_changes_between_members_as_percent_of_their_mean_size": 19.2}, "rev-vdW-DF2 against r²SCAN+rVV10": {"on_each_member's_sign": {"agree": 4, "disagree": 0}, "on_each_pair's_order": {"agree": 6, "disagree": 0}, "mean_difference": -0.025, "mean_absolute_difference_as_percent_of_the_mean_size": 3.3, "mean_absolute_difference_in_changes_between_members_as_percent_of_their_mean_size": 5.8}, "HSE06 against r²SCAN+rVV10": {"on_each_member's_sign": {"agree": 4, "disagree": 0}, "on_each_pair's_order": {"agree": 6, "disagree": 0}, "mean_difference": 0.198, "mean_absolute_difference_as_percent_of_the_mean_size": 26.3, "mean_absolute_difference_in_changes_between_members_as_percent_of_their_mean_size": 6.3}}}, {"quantity": "the rise of the vacuum level over the slab's inside, in eV", "methods_and_checks": ["r²SCAN+rVV10, on the lowest structures that a search on learned potentials and DFT's relaxations found. A mean or a change counts from the starting surface. RPBE, rev-vdW-DF2 and HSE06 are single points on the r²SCAN+rVV10 structures and lattice, and of those only rev-vdW-DF2 has dispersion. The cell keeps the untreated lattice, so a modified layer can be strained. Energies have no zero-point, thermal or spin–orbit terms, and none is a barrier. Against measurements, r²SCAN+rVV10 overbound atoms on metals by a mean 12% of their bonds (28% for halogens), where RPBE erred by 5%, and its shifts of levels were off by 38%. Both missed our marks. No binding energy was checked on a semiconductor."], "members": [{"member": "F", "r²SCAN+rVV10": 0.59, "RPBE": 0.56, "rev-vdW-DF2": 0.57, "HSE06": 0.62}, {"member": "Cl", "r²SCAN+rVV10": 0.59, "RPBE": 0.57, "rev-vdW-DF2": 0.56, "HSE06": 0.62}, {"member": "Br", "r²SCAN+rVV10": 0.56, "RPBE": 0.53, "rev-vdW-DF2": 0.52, "HSE06": 0.58}, {"member": "I", "r²SCAN+rVV10": 0.49, "RPBE": 0.46, "rev-vdW-DF2": 0.45, "HSE06": 0.52}], "agreement": {"margin": 0.03, "all methods": {"on_each_member's_sign": {"agree": 4, "disagree": 0}, "on_each_pair's_order": {"agree": 3, "disagree": 0, "too_close_to_tell": 3}}, "RPBE against r²SCAN+rVV10": {"on_each_member's_sign": {"agree": 4, "disagree": 0}, "on_each_pair's_order": {"agree": 3, "disagree": 0, "too_close_to_tell": 3}, "mean_difference": -0.0275, "mean_absolute_difference_as_percent_of_the_mean_size": 4.9, "mean_absolute_difference_in_changes_between_members_as_percent_of_their_mean_size": 9.1}, "rev-vdW-DF2 against r²SCAN+rVV10": {"on_each_member's_sign": {"agree": 4, "disagree": 0}, "on_each_pair's_order": {"agree": 3, "disagree": 0, "too_close_to_tell": 3}, "mean_difference": -0.0325, "mean_absolute_difference_as_percent_of_the_mean_size": 5.8, "mean_absolute_difference_in_changes_between_members_as_percent_of_their_mean_size": 21.2}, "HSE06 against r²SCAN+rVV10": {"on_each_member's_sign": {"agree": 4, "disagree": 0}, "on_each_pair's_order": {"agree": 3, "disagree": 0, "too_close_to_tell": 3}, "mean_difference": 0.0275, "mean_absolute_difference_as_percent_of_the_mean_size": 4.9, "mean_absolute_difference_in_changes_between_members_as_percent_of_their_mean_size": 9.1}}}, {"quantity": "the energy to take off GeX(g), in eV", "methods_and_checks": ["r²SCAN+rVV10. Each value is one local removal from the lowest structure that a search found, with ligands from within 5 Å. What stays behind was only relaxed, so a value is an upper bound, and can jump by several eV between members with the atom that was within reach and how well its hole heals. All the methods share those structures, so their agreement doesn't make such a jump a trend in etching. None has been checked against a measurement. RPBE, rev-vdW-DF2 and HSE06 are single points on the r²SCAN+rVV10 structures and lattice, and of those only rev-vdW-DF2 has dispersion. The cell keeps the untreated lattice, so a modified layer can be strained. Energies have no zero-point, thermal or spin–orbit terms, and none is a barrier."], "members": [{"member": "F", "note": "Bonds cut: 3 Ge–Ge. It had 1 of its 1 ligand already.", "r²SCAN+rVV10": 5.01, "RPBE": 3.69, "rev-vdW-DF2": 4.25, "HSE06": 4.83}, {"member": "Cl", "note": "Bonds cut: 3 Ge–Ge. It had 1 of its 1 ligand already.", "r²SCAN+rVV10": 5.12, "RPBE": 3.8, "rev-vdW-DF2": 4.42, "HSE06": 4.89}, {"member": "Br", "note": "Bonds cut: 3 Ge–Ge. It had 1 of its 1 ligand already.", "r²SCAN+rVV10": 5.16, "RPBE": 3.81, "rev-vdW-DF2": 4.47, "HSE06": 4.91}, {"member": "I", "note": "Bonds cut: 3 Ge–Ge. It had 1 of its 1 ligand already.", "r²SCAN+rVV10": 5.24, "RPBE": 3.82, "rev-vdW-DF2": 4.55, "HSE06": 4.94}], "agreement": {"margin": 0.03, "all methods": {"on_each_member's_sign": {"agree": 4, "disagree": 0}, "on_each_pair's_order": {"agree": 3, "disagree": 0, "too_close_to_tell": 3}}, "RPBE against r²SCAN+rVV10": {"on_each_member's_sign": {"agree": 4, "disagree": 0}, "on_each_pair's_order": {"agree": 3, "disagree": 0, "too_close_to_tell": 3}, "mean_difference": -1.35, "mean_absolute_difference_as_percent_of_the_mean_size": 26.4, "mean_absolute_difference_in_changes_between_members_as_percent_of_their_mean_size": 45.2}, "rev-vdW-DF2 against r²SCAN+rVV10": {"on_each_member's_sign": {"agree": 4, "disagree": 0}, "on_each_pair's_order": {"agree": 6, "disagree": 0}, "mean_difference": -0.71, "mean_absolute_difference_as_percent_of_the_mean_size": 13.8, "mean_absolute_difference_in_changes_between_members_as_percent_of_their_mean_size": 30.1}, "HSE06 against r²SCAN+rVV10": {"on_each_member's_sign": {"agree": 4, "disagree": 0}, "on_each_pair's_order": {"agree": 4, "disagree": 0, "too_close_to_tell": 2}, "mean_difference": -0.24, "mean_absolute_difference_as_percent_of_the_mean_size": 4.7, "mean_absolute_difference_in_changes_between_members_as_percent_of_their_mean_size": 52.1}}}, {"quantity": "the energy to take off GeX₂(g), in eV", "methods_and_checks": ["r²SCAN+rVV10. Each value is one local removal from the lowest structure that a search found, with ligands from within 5 Å. What stays behind was only relaxed, so a value is an upper bound, and can jump by several eV between members with the atom that was within reach and how well its hole heals. All the methods share those structures, so their agreement doesn't make such a jump a trend in etching. None has been checked against a measurement. RPBE, rev-vdW-DF2 and HSE06 are single points on the r²SCAN+rVV10 structures and lattice, and of those only rev-vdW-DF2 has dispersion. The cell keeps the untreated lattice, so a modified layer can be strained. Energies have no zero-point, thermal or spin–orbit terms, and none is a barrier."], "members": [{"member": "F", "note": "Bonds cut: 3 Ge–Ge, 1 Ge–H and 2 Ge–F. It had none of its 2 ligands, and took 2 from other atoms. With the rest in its lowest known form it would be 3.45 eV in r²SCAN+rVV10.", "r²SCAN+rVV10": 4.08, "RPBE": 2.76, "rev-vdW-DF2": 3.29, "HSE06": 3.85}, {"member": "Cl", "note": "Bonds cut: 3 Ge–Ge, 1 Ge–H and 2 Ge–Cl. It had none of its 2 ligands, and took 2 from other atoms. With the rest in its lowest known form it would be 4.00 eV in r²SCAN+rVV10.", "r²SCAN+rVV10": 4.62, "RPBE": 3.2, "rev-vdW-DF2": 3.88, "HSE06": 4.31}, {"member": "Br", "note": "Bonds cut: 3 Ge–Ge, 1 Ge–H and 2 Ge–Br. It had none of its 2 ligands, and took 2 from other atoms. With the rest in its lowest known form it would be 4.14 eV in r²SCAN+rVV10.", "r²SCAN+rVV10": 4.76, "RPBE": 3.26, "rev-vdW-DF2": 4.02, "HSE06": 4.4}, {"member": "I", "note": "Bonds cut: 3 Ge–Ge, 1 Ge–H and 2 Ge–I. It had none of its 2 ligands, and took 2 from other atoms.", "r²SCAN+rVV10": 4.36, "RPBE": 2.61, "rev-vdW-DF2": 3.42, "HSE06": 3.88}], "agreement": {"margin": 0.03, "all methods": {"on_each_member's_sign": {"agree": 4, "disagree": 0}, "on_each_pair's_order": {"agree": 5, "disagree": 1}}, "RPBE against r²SCAN+rVV10": {"on_each_member's_sign": {"agree": 4, "disagree": 0}, "on_each_pair's_order": {"agree": 5, "disagree": 1}, "mean_difference": -1.5, "mean_absolute_difference_as_percent_of_the_mean_size": 33.6, "mean_absolute_difference_in_changes_between_members_as_percent_of_their_mean_size": 59.6}, "rev-vdW-DF2 against r²SCAN+rVV10": {"on_each_member's_sign": {"agree": 4, "disagree": 0}, "on_each_pair's_order": {"agree": 6, "disagree": 0}, "mean_difference": -0.803, "mean_absolute_difference_as_percent_of_the_mean_size": 18.0, "mean_absolute_difference_in_changes_between_members_as_percent_of_their_mean_size": 28.3}, "HSE06 against r²SCAN+rVV10": {"on_each_member's_sign": {"agree": 4, "disagree": 0}, "on_each_pair's_order": {"agree": 5, "disagree": 0, "too_close_to_tell": 1}, "mean_difference": -0.345, "mean_absolute_difference_as_percent_of_the_mean_size": 7.7, "mean_absolute_difference_in_changes_between_members_as_percent_of_their_mean_size": 34.8}}}]}